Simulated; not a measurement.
{"formula": "C8H21O4PS", "space_group": "P-1", "property": "refractive index and optical absorption", "method": {"name": "r²SCAN+rVV10 by independent particles, moved to HSE06's gap, without excitons, local fields, phonons or spin–orbit coupling", "program": "dft", "known_error": "In our tests on three crystals of molecules or rare-gas atoms the refractive index was 6 to 9% too high, partly because their relaxed cells are denser than the measured ones."}, "notes": ["The onsets rest on HSE06's gap, which is too narrow in such crystals, and leave out excitons, which lower a real edge and so take back much of that error, or reverse it. In our two tests, that gap lay 0.3 and 0.4 eV above the measured edge of absorption.", "Coordinates of k are in the reciprocal axes of the conventional cell.", "The remaining notes are on the crystal's structure and ground state.", "In a crystal of molecules, the gap in r²SCAN+rVV10 was typically 35 to 45% narrower than by G₀W₀ in our tests."], "caution": "Some of these results are doubtful; see the notes after them.", "values": {"refractive_index_at_long_wavelengths": 1.58, "electronic_permittivity": 2.5, "refractive_index_at_589_nm": 1.59, "refractive_index_at_589_nm_by_polarisation": {"at 29° from b": 1.58, "at 17° from c": 1.59, "at 55° from a": 1.61}, "birefringence_at_long_wavelengths": 0.023, "birefringence_at_589_nm": 0.023, "abbe_number": 72, "onset_of_direct_absorption_at_1_per_μm_eV": 7.95, "onset_above_band_gap_eV": 0.82, "onset_of_direct_absorption_at_10_per_μm_eV": 8.92, "direct_absorption_at_589_nm_per_μm": 0, "efficiency_of_an_ideal_solar_cell_0.5_μm_thick_by_direct_absorption_percent": 0.0}, "structure": {"cell": {"a": 8.075, "b": 8.851, "c": 9.424, "alpha": 91.01, "beta": 109.32, "gamma": 112.65}, "sites": [["C", "2i", 0.1011, 0.2519, 0.1436], ["C", "2i", 0.0997, 0.3694, 0.4386], ["C", "2i", 0.155, 0.972, 0.7177], ["C", "2i", 0.2231, 0.6861, 0.842], ["C", "2i", 0.2174, 0.4305, 0.1307], ["C", "2i", 0.2755, 0.3372, 0.526], ["C", "2i", 0.2855, 0.0928, 0.8668], ["C", "2i", 0.3795, 0.72, 0.7747], ["H", "2i", 0, 0.1807, 0.0308], ["H", "2i", 0.0056, 0.3479, 0.5042], ["H", "2i", 0.0366, 0.0053, 0.655], ["H", "2i", 0.1256, 0.4961, 0.0884], ["H", "2i", 0.1423, 0.5525, 0.8337], ["H", "2i", 0.1414, 0.4974, 0.417], ["H", "2i", 0.1934, 0.1883, 0.1951], ["H", "2i", 0.2343, 0.9715, 0.6434], ["H", "2i", 0.2042, 0.0998, 0.9369], ["H", "2i", 0.2356, 0.2092, 0.5445], ["H", "2i", 0.2827, 0.7423, 0.9622], ["H", "2i", 0.2882, 0.4303, 0.0501], ["H", "2i", 0.319, 0.669, 0.6536], ["H", "2i", 0.3265, 0.5022, 0.2402], ["H", "2i", 0.354, 0.2166, 0.8419], ["H", "2i", 0.3517, 0.417, 0.6371], ["H", "2i", 0.3756, 0.3632, 0.466], ["H", "2i", 0.3991, 0.0566, 0.9329], ["H", "2i", 0.4681, 0.8524, 0.7883], ["H", "2i", 0.4744, 0.6619, 0.8334], ["H", "2i", 0.5, 0.8567, 0.4874], ["P", "2i", 0.0449, 0.7608, 0.7444], ["O", "2i", 0.0506, 0.7292, 0.268], ["O", "2i", 0.3112, 0.88, 0.1795], ["O", "2i", 0.289, 1.0064, 0.4001], ["O", "2i", 0.3729, 0.7685, 0.4192], ["S", "2i", 0.2478, 0.8505, 0.3078]], "relaxed_in": "r²SCAN+rVV10", "starting_structure": "a measured one from the Crystallography Open Database"}, "ground_state": {"method": "r²SCAN+rVV10", "program": "dft", "energy_above_hull_meV_per_atom": 115, "magnetic_order": "none"}, "notes_on_the_results": {"notes": ["Every transition is moved up by 1.25 eV, which makes the least direct gap 7.18 eV, as in HSE06. The band gap in HSE06 is 7.13 eV, and without phonons nothing is absorbed between the two.", "The transition across r²SCAN+rVV10's least direct gap, at the zone-boundary point k = (0.5, 0, 0), is weak: its Kane energy 2|p|²/m is 0.05 eV, as a mean over polarisations. That is summed over the 2 transitions within about 0.03 eV of the lowest. The first transition at that point whose mean Kane energy is 1 eV or more lies 2.51 eV higher.", "Direct absorption that is under 1 per μm, but can still matter in a thick piece, begins at the least direct gap of 7.18 eV.", "Some polarisation reaches 1 per μm at 7.24 eV, but from 7.35 to 7.62 eV none does, and only at 8.38 eV do they all. The first polarisation lies at 22° from c and the last at 29° from b, 71° apart. In between, the strongest absorption falls back to 0.05 per μm, at 7.47 eV.", "Up to 14 eV, the mean ε₂, smoothed by 0.1 eV, has a peak of 4.1 at 11.8 eV.", "A weaker band lies below the main absorption, and the onset at 1 per μm may be either's.", "The remaining notes are on the crystal's structure and ground state.", "Its volume ends 5% smaller than in the measured structure from which it began. The calculation leaves out thermal and zero-point expansion."]}, "run_times": {"this_property": ["HSE06 single point with band energies (70 atoms, 12 k-points, bands at 6 k-points): 40 s on 16 vCPUs (Intel Xeon).", "r²SCAN+rVV10 single point with independent-particle optics (70 atoms, 36 k-points, 249 bands, k·p interpolation between the k-points): 63 s on 16 vCPUs (Intel Xeon).", "r²SCAN+rVV10 single point with independent-particle optics (70 atoms, 36 k-points, 1 k-point for the optics, 114 empty bands): 29 s on 16 vCPUs (Intel Xeon).", "Together these used 35 vCPU-minutes."]}}